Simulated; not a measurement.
{"formula": "Y3Mg2TiS8", "space_group": "R-3m", "property": "surface energy and band edges", "of": {"face": "(0 1 -1 2)", "terminations": ["Mg, with S at 1.20 Å beneath it as cut", "YTiS4, with Mg at 1.37 Å beneath it as cut"]}, "method": {"name": "r²SCAN on a slab", "program": "dft"}, "notes": ["The cut breaks 5.0 Y–S (2.69 to 2.73 Å), 3.3 Mg–S (2.50 Å) and 1.7 Ti–S (2.56 Å) bonds per nm², for the two new faces together.", "The slab's two sides differ, so its energy and stress are their means, and any pair of numbers is in the order of the terminations.", "The slab is bare and stoichiometric. A learned potential (PET-OMat) chose its cut.", "The remaining notes are on the crystal's structure and ground state.", "r²SCAN can choose the wrong magnetic order, or give one to a crystal that really has none."], "caution": "Some of these results are doubtful; see the notes after them.", "structure": {"cell": {"a": 7.798, "c": 18.72}, "sites": [["Y", "9d", 0.5, 0, 0.5], ["Mg", "6c", 0, 0, 0.3752], ["Ti", "3a", 0, 0, 0], ["S", "6c", 0, 0, 0.2456], ["S", "18h", 0.1555, 0.8445, 0.0785]], "relaxed_in": "r²SCAN", "starting_structure": "a calculated one from the Materials Project", "slab": {"atoms": 42, "thickness_A": 16.4, "surface_cell": {"a": 7.69, "b": 7.8, "gamma": 90.0}}}, "values": {"mean_surface_energy_J_per_m2": null, "ionisation_energy_eV": null, "electron_affinity_eV": null}, "ground_state": {"method": "r²SCAN", "program": "dft", "energy_above_hull_meV_per_atom": 47, "magnetic_order": "ferromagnetic", "kind_of_order_is_decided_in_this_method": false}, "notes_on_the_results": {"notes": ["As cut, the slab has an electric field inside, from a polar cut or from charge that passes between its sides, and it wasn't relaxed. Another termination of this face needn't have one. Such a field tilts a slab's levels, and makes its energy depend on its thickness. So its figures are unreliable, and none is given as a value.", "The remaining notes are on the crystal's structure and ground state.", "The magnetic order is undecided, since the lowest states are too close to rank with confidence.", "The gap depends on the order: in r²SCAN and on the same k-points, another state, with opposed spins and no net moment, has a gap that is 0.11 eV wider.", "Without a U, the gap in r²SCAN of a compound with moments on an open d shell can be several times too narrow."], "on_the_method": {"known_error": "None applies, since it gives no value."}}, "run_times": {"this_property": ["The learned potential PET-OMat, first guess at the structure, which DFT may not use (14 atoms): 7 s on 4 vCPUs (AMD EPYC).", "The learned potential PET-OMat, screening and relaxations of candidate slabs, 5 runs (at most 96 atoms): from 90 s (1 face) to 8.6 min (13 faces) on 16 vCPUs, summing to 18 min.", "r²SCAN single point, 17 runs (spin-polarised): from 47 s (28 atoms, 72 k-points) to 6.5 min (70 atoms, 40 k-points, cell with vacuum) on 16 vCPUs (AMD EPYC), summing to 37 min.", "r²SCAN single point, 2 runs (14 atoms, spin-polarised): 51 s (108 k-points) and 62 s (112 k-points) on 4 vCPUs (AMD EPYC).", "r²SCAN relaxation in a fixed cell, 5 runs (spin-polarised, cell with vacuum): from 1.8 min (56 atoms, 6 k-points, 7 steps) to 9.7 min (84 atoms, 6 k-points, 12 steps) on 16 vCPUs (AMD EPYC), summing to 20 min.", "r²SCAN single point with band energies, 2 runs (84 atoms, spin-polarised, cell with vacuum): 4.9 min (12 k-points, bands at 17 k-points) and 6.6 min (28 k-points, bands at 14 k-points) on 16 vCPUs (AMD EPYC).", "r²SCAN single point with band energies, 2 runs (14 atoms, bands at 1 k-point, spin-polarised): 10 s (3×3×3 k-mesh) and 14 s (4×4×4 k-mesh) on 4 vCPUs (AMD EPYC).", "HSE06 single point with band energies (14 atoms, 3×3×3 k-mesh, bands at 2 k-points, spin-polarised): 21 s on 16 vCPUs (AMD EPYC).", "HSE06 single point, 2 runs (56 atoms, 6 k-points, spin-polarised, cell with vacuum): 8.5 to 12 min each on 16 vCPUs (AMD EPYC).", "Together these used 29 vCPU-hours.", "These runs were for 5 cuts of its faces together."]}}